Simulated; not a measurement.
{"formula": "Sr3PtAu", "space_group": "P2_1/c", "property": "Mössbauer parameters", "of": {"nucleus": "197Au"}, "method": {"name": "r²SCAN", "program": "dft", "known_error": "Those of linear gold(I) were 11 to 38% too small, and those of square-planar gold(III) up to 1.9 mm/s off, most of all where the measured one is near zero."}, "notes": ["Spin–orbit coupling is left out, which can move the gradients at and beside Pt and Au. In our tests it moved some heavy elements' by next to nothing, and Bi's in Bi₂Se₃ by over half.", "The line was fitted to shifts from −1.47 to +2.45 mm/s, so one outside that range may be further off."], "structure": {"cell": {"a": 9.625, "b": 7.818, "c": 9.155, "beta": 107.42}, "sites": [["Sr", "4e", 0.0444, 0.007, 0.2143], ["Sr", "4e", 0.2822, 0.655, 0.1104], ["Sr", "4e", 0.3479, 0.1891, 0.0208], ["Pt", "4e", 0.0506, 0.1704, 0.5174], ["Au", "4e", 0.4056, 0.5297, 0.8362]], "relaxed_in": "r²SCAN", "starting_structure": "a calculated one from the Alexandria database"}, "values": {"sites": {"Au": {"isomer_shift_mm_per_s": null, "quadrupole_splitting_mm_per_s": -1.26, "Vzz_1e21_V_per_m2": -11.5, "asymmetry": 0.45, "Vzz_axis": "at 15° to its shortest bond (to Au)"}}}, "ground_state": {"method": "r²SCAN", "program": "dft", "energy_above_hull_meV_per_atom": 16, "magnetic_order": "none"}, "notes_on_the_results": {"notes": ["The parameters are for atoms at rest. Velocities are for the γ ray of 77.3 keV. The splitting has the sign of eQVzz, for the ground level's tabulated quadrupole moment Q of +547 mb (Stone, IAEA, INDC(NDS)-0833, 2021).", "At Au the isomer shift comes out as +7.29 mm/s.", "By Löwdin's projections in the DFT code, Au's d orbitals hold 9.71 electrons, and dxy + dx²−y² − (dxz + dyz)/2 − dz² is 0.00, with z along the axis of Vzz. These counts move charge from anions to cations, so they compare only between sites with like neighbours, and to about 0.03 electron. A positive imbalance makes Vzz more positive, but uneven p orbitals, which aren't counted, often outweigh it.", "The isomer shift is against a source in Pt, from the density at the nucleus by a straight line that is fitted to the measured shifts of 12 sites. It misses those by nearly a fifth of their range, so the shift isn't given as a value."]}, "run_times": {"this_property": ["r²SCAN single point with electric field gradients (20 atoms, 280 k-points): 77 s on 16 vCPUs (Intel Xeon).", "r²SCAN single point with electric field gradients on a coarser k-mesh as a check (20 atoms, 150 k-points): 3.8 min on 4 vCPUs (Intel Xeon).", "r²SCAN single point (20 atoms, 150 k-points): 73 s on 16 vCPUs (Intel Xeon).", "Together these used 55 vCPU-minutes."]}}